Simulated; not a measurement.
{"material": "Cu(001) on LiTaO₃(10−10) (lithium niobate structure)", "family": "metal films on oxides and halides", "design": {"metal": "Cu(001)", "substrate": "LiTaO3(10-10)"}, "interface": "Cu(001) on LiTaO₃(10−10) (lithium niobate structure)", "metal_structure": "fcc", "model": "A clean film on a clean face, at 0 K. It is strained to a common cell with at least six of its atoms to a layer, and never to a smaller one or a multiple of that, even where the two lattices match, so it usually meets the face at many different sites. The work of adhesion is the work to part them, or twice the metal's surface energy if that is less. The contact angle follows from it by the Young–Dupré equation.", "method": "r²SCAN+rVV10 with PAW at 450 eV, in the DFT code. The learned potential PET-MAD searched for the face's reconstruction and the film's placing, and DFT relaxed the lowest that it found, with the ceramic's lower half held and the film's outer layers rigid. There is no dipole correction. Each material's crystal and surface energy, and an insulator's band edges, were calculated once beforehand, and aren't among this design's timed runs.", "check_against_measurements": {"summary": "The work of adhesion was compared with published wetting, mostly read at second hand (Harding 1970, Ogino 1973, Li 1992, Gladkikh 2015, and others). Nearly all is of liquid drops, whose works were divided by 0.78, the median ratio of the liquids' measured tensions to the calculated surface energies. On 46 pairs, changes were 0.73 J/m² off, against 0.84 for predicting none, but changes of substrate alone were no better than predicting none, and Fe, Co and Ni on silica came out about 1 J/m² too low. So the least change is supported only for a change of metal. A single contact angle, fitted to all pairs, does better, at 0.60. Pairs that reacted in the laboratory were left out, though some are allowed here, such as Ti on MgO. The angle was not scored, and the height and the barrier are unchecked. Three pairs that were found later, on Y₂O₃ and BaTiO₃, were missed by 0.4 to 0.6 J/m², and leave those figures nearly as they are. Only 16 of the listed crystals were compared, so the rest are unchecked, as are films of Sb, Bi and compounds.", "properties": {"work of adhesion": {"bar": "missed, with an error in a change of 0.73 J/m² where at most 0.45 was allowed, and 73% of signs right where 80% were needed", "least_change_taken_as_resolved": "0.8 J/m²"}}, "failed": {"a work of adhesion's change between two substrates": "an error in a change of 0.68 J/m², against a bar of 0.45 and 0.60 for predicting no change"}}, "warnings": ["There is no Hubbard U, and no spin unless the metal is a magnet, so electrons that pass to the oxide's cations are poorly described."], "work_of_adhesion_J_per_m2": 1.0, "work_to_part_J_per_m2": 1.0, "work_to_part_before_sides_relax_J_per_m2": 1.6, "work_to_part_by_PET_MAD_J_per_m2": 0.63, "given_back_as_sides_relax_J_per_m2": {"film": 0.05, "ceramic": 0.55}, "contact_angle_degrees": 120, "metal_surface_energy_J_per_m2": 2.02, "ceramic_surface_energy_mean_of_both_faces_J_per_m2": 1.66, "first_layer_above_highest_ceramic_atom_angstrom": 1.69, "first_layer_to_nearest_ceramic_atom": {"Cu–O": {"least_angstrom": 1.96, "mean_angstrom": 2.45, "film_atoms": 22, "film_atoms_near_the_least": 11, "near_means_within_angstrom": 0.35}, "Cu–Li": {"least_angstrom": 2.55, "mean_angstrom": 3.19, "film_atoms": 22, "film_atoms_near_the_least": 10, "near_means_within_angstrom": 0.35}, "Cu–Ta": {"least_angstrom": 2.7, "mean_angstrom": 3.21, "film_atoms": 22, "film_atoms_near_the_least": 10, "near_means_within_angstrom": 0.35}}, "in_the_top_angstrom_of_a_cell_of_the_bare_face": "4 O and 2 Li", "area_angstrom2": 140.8, "film_principal_strains": [0.0159, -0.0062], "angle_as_laid_between_film_shortest_in_plane_bond_and_face_shortest_repeat_degrees": 0.0, "k_mesh": [5, 1, 1], "electron_barrier_with_HSE06_edges_eV": 1.36, "ceramic_HSE06_gap_on_its_mesh_eV": 5.48, "barrier_range_over_the_middle_atoms_eV": 1.35, "barrier_definition": "The bulk's HSE06 conduction edge, lined up on the electrostatic potential at the slab's middle atoms, less the slab's r²SCAN+rVV10 Fermi level. The range is the span of those atoms' line-ups. That span is between single sites of a thin, relaxed slab, and isn't the mean's error. In 173 test designs the innermost atoms alone moved the mean by at most about 0.25 eV.", "bulk_HSE06_and_r2SCAN_edges_seconds_on_16_CPUs": 25, "crystals": ["LiTaO₃ is indexed in R3c, with a = 5.116 Å, c = 13.763 Å, as DFT relaxed it. It started from the Crystallography Open Database's entry 2101846, which PET-MAD relaxed first."], "structure_relaxed_by_PET_MAD": {"cell_angstrom": [[-1.782, 4.795, 0.0], [-25.801, -9.59, 0.0], [0.0, 0.0, 26.859]], "elements": ["O", "O", "O", "O", "O", "O", "O", "O", "Li", "Li", "Li", "Li", "Ta", "Ta", "Ta", "Ta", "O", "O", "O", "O", "O", "O", "O", "O", "O", "O", "O", "O", "Li", "Li", "Li", "Li", "Ta", "Ta", "Ta", "Ta", "O", "O", "O", "O", "O", "O", "O", "O", "O", "O", "O", "O", "Li", "Li", "Li", "Li", "Ta", "Ta", "Ta", "Ta", "O", "O", "O", "O", "O", "O", "O", "O", "O", "O", "O", "O", "Li", "Li", "Li", "Li", "Ta", "Ta", "Ta", "Ta", "O", "O", "O", "O", "O", "O", "O", "O", "O", "O", "O", "O", "Li", "Li", "Li", "Li", "Ta", "Ta", "Ta", "Ta", "O", "O", "O", "O", "O", "O", "O", "O", "O", "O", "O", "O", "Li", "Li", "Li", "Li", "Ta", "Ta", "Ta", "Ta", "O", "O", "O", "O", "Cu", "Cu", "Cu", "Cu", "Cu", "Cu", "Cu", "Cu", "Cu", "Cu", "Cu", "Cu", "Cu", "Cu", "Cu", "Cu", "Cu", "Cu", "Cu", "Cu", "Cu", "Cu", "Cu", "Cu", "Cu", "Cu", "Cu", "Cu", "Cu", "Cu", "Cu", "Cu", "Cu", "Cu", "Cu", "Cu", "Cu", "Cu", "Cu", "Cu", "Cu", "Cu", "Cu", "Cu", "Cu", "Cu", "Cu", "Cu", "Cu", "Cu", "Cu", "Cu", "Cu", "Cu", "Cu", "Cu", "Cu", "Cu", "Cu", "Cu", "Cu", "Cu", "Cu", "Cu", "Cu", "Cu", "Cu", "Cu", "Cu", "Cu", "Cu", "Cu", "Cu", "Cu", "Cu", "Cu", "Cu", "Cu", "Cu", "Cu", "Cu", "Cu", "Cu", "Cu", "Cu", "Cu", "Cu", "Cu"], "positions_angstrom": [[-14.288, -0.324, 5.5], [-27.188, -5.12, 5.5], [-6.363, -1.895, 5.5], [-19.264, -6.69, 5.5], [-5.072, 1.772, 6.428], [-17.973, -3.023, 6.428], [-10.917, -2.257, 6.429], [-23.818, -7.052, 6.429], [-4.537, -1.643, 6.149], [-17.438, -6.438, 6.149], [-12.741, 0.679, 6.149], [-25.642, -4.116, 6.149], [-8.908, 1.935, 6.781], [-21.809, -2.86, 6.781], [-0.813, -0.092, 6.781], [-13.714, -4.887, 6.781], [-9.426, 0.166, 6.499], [-22.327, -4.629, 6.499], [-2.361, 0.91, 6.499], [-15.262, -3.885, 6.499], [-8.408, -1.944, 7.792], [-21.309, -6.739, 7.792], [-2.968, 3.173, 7.793], [-15.869, -1.622, 7.793], [-12.737, -3.861, 8.012], [-25.638, -8.656, 8.012], [-7.499, 1.798, 8.012], [-20.4, -2.998, 8.012], [-1.18, 2.362, 8.211], [-14.081, -2.434, 8.211], [-7.583, -0.162, 8.21], [-20.484, -4.957, 8.21], [-3.961, 1.321, 7.727], [-16.862, -3.474, 7.727], [-10.369, -1.19, 7.727], [-23.27, -5.986, 7.727], [-4.291, -0.567, 7.999], [-17.191, -5.362, 7.999], [-11.852, 0.025, 8.0], [-24.752, -4.77, 8.0], [-5.011, 1.967, 9.244], [-17.911, -2.828, 9.244], [-10.742, -2.364, 9.244], [-23.642, -7.16, 9.244], [-9.138, 0.026, 9.415], [-22.039, -4.769, 9.415], [-2.234, 1.204, 9.415], [-15.135, -3.591, 9.415], [-8.635, -3.21, 9.463], [-21.536, -8.005, 9.463], [-2.185, -0.812, 9.463], [-15.085, -5.607, 9.463], [-13.212, 0.546, 9.463], [-26.113, -4.249, 9.463], [-4.98, -1.851, 9.463], [-17.88, -6.646, 9.463], [-13.529, -1.327, 9.662], [-26.43, -6.122, 9.662], [-6.443, -0.639, 9.662], [-19.344, -5.434, 9.662], [-12.71, -3.648, 10.794], [-25.604, -8.432, 10.798], [-7.347, 1.649, 10.796], [-20.235, -3.147, 10.776], [-3.977, -0.838, 10.848], [-16.886, -5.606, 10.852], [-11.796, 0.425, 10.842], [-24.683, -4.362, 10.854], [-5.068, 0.794, 10.732], [-18.04, -3.999, 10.732], [-11.543, -1.51, 10.715], [-24.459, -6.318, 10.736], [-8.057, -0.239, 10.873], [-20.946, -5.037, 10.858], [-1.589, 2.12, 10.868], [-14.483, -2.685, 10.869], [-8.433, -2.121, 11.127], [-21.316, -6.915, 11.095], [-3.086, 3.307, 11.122], [-16.026, -1.541, 11.13], [-9.307, 0.378, 12.26], [-22.162, -4.409, 12.25], [-2.117, 0.848, 12.26], [-14.945, -3.985, 12.264], [-13.708, -1.498, 12.499], [-26.52, -6.269, 12.49], [-6.644, -0.596, 12.483], [-19.5, -5.409, 12.465], [-1.827, 4.896, 12.587], [-14.7, 0.162, 12.612], [-6.407, -2.497, 12.553], [-19.388, -7.337, 12.784], [-4.493, 3.766, 12.51], [-17.408, -1.041, 12.477], [-9.196, -3.386, 12.492], [-22.056, -8.163, 12.487], [-5.053, 1.811, 12.467], [-18.152, -2.927, 12.482], [-10.928, -2.298, 12.439], [-23.735, -7.048, 12.492], [-4.126, -0.536, 13.775], [-16.939, -5.123, 13.79], [-11.752, 0.103, 13.749], [-24.513, -4.672, 13.791], [-8.622, -2.294, 13.892], [-21.295, -7.105, 13.844], [-3.281, 3.376, 13.878], [-16.32, -1.576, 13.912], [-8.489, -0.375, 13.816], [-21.523, -5.24, 13.79], [-1.945, 1.98, 13.774], [-15.008, -2.915, 13.828], [-12.249, -1.773, 13.616], [-25.1, -6.569, 13.651], [-5.772, 0.577, 13.636], [-18.673, -4.26, 13.646], [-12.922, -3.438, 14.246], [-25.791, -8.266, 14.084], [-7.413, 1.391, 14.069], [-20.345, -3.601, 14.33], [-48.387, -11.322, 15.89], [-46.076, -10.335, 16.159], [-43.803, -9.42, 15.927], [-41.377, -8.622, 15.996], [-39.025, -7.648, 16.057], [-36.636, -6.869, 15.857], [-34.277, -5.949, 16.094], [-31.96, -5.085, 15.904], [-29.649, -4.152, 16.134], [-27.269, -3.34, 16.013], [-50.756, -12.039, 16.039], [-49.217, -8.842, 16.021], [-46.86, -7.908, 16.04], [-44.527, -6.962, 15.82], [-42.152, -6.154, 16.078], [-39.84, -5.264, 16.025], [-37.513, -4.453, 16.115], [-35.169, -3.562, 16.006], [-32.824, -2.735, 16.101], [-30.574, -1.718, 15.872], [-28.167, -0.961, 16.12], [-51.653, -9.696, 15.87], [-49.989, -10.428, 17.727], [-47.672, -9.589, 17.797], [-45.288, -8.634, 17.764], [-42.977, -7.822, 17.719], [-40.62, -6.934, 17.799], [-38.244, -6.081, 17.77], [-35.917, -5.217, 17.775], [-33.564, -4.337, 17.797], [-31.233, -3.431, 17.785], [-28.915, -2.554, 17.794], [-26.528, -1.702, 17.787], [-49.101, -12.87, 17.735], [-46.78, -11.976, 17.798], [-44.372, -11.09, 17.762], [-42.089, -10.191, 17.741], [-39.715, -9.325, 17.796], [-37.37, -8.423, 17.774], [-35.022, -7.595, 17.777], [-32.668, -6.717, 17.785], [-30.347, -5.84, 17.776], [-28.008, -4.971, 17.788], [-25.642, -4.093, 17.777], [-48.377, -11.187, 19.578], [-46.031, -10.315, 19.578], [-43.686, -9.443, 19.578], [-41.34, -8.572, 19.578], [-38.994, -7.7, 19.578], [-36.649, -6.828, 19.578], [-34.303, -5.956, 19.578], [-31.958, -5.084, 19.578], [-29.612, -4.212, 19.578], [-27.266, -3.34, 19.578], [-50.722, -12.059, 19.578], [-49.268, -8.789, 19.578], [-46.922, -7.918, 19.578], [-44.577, -7.046, 19.578], [-42.231, -6.174, 19.578], [-39.886, -5.302, 19.578], [-37.54, -4.43, 19.578], [-35.194, -3.558, 19.578], [-32.849, -2.686, 19.578], [-30.503, -1.815, 19.578], [-28.158, -0.943, 19.578], [-51.613, -9.661, 19.578], [-49.995, -10.424, 21.359], [-47.65, -9.552, 21.359], [-45.304, -8.68, 21.359], [-42.958, -7.809, 21.359], [-40.613, -6.937, 21.359], [-38.267, -6.065, 21.359], [-35.922, -5.193, 21.359], [-33.576, -4.321, 21.359], [-31.23, -3.449, 21.359], [-28.885, -2.578, 21.359], [-26.539, -1.706, 21.359], [-49.104, -12.822, 21.359], [-46.758, -11.95, 21.359], [-44.413, -11.078, 21.359], [-42.067, -10.206, 21.359], [-39.722, -9.334, 21.359], [-37.376, -8.462, 21.359], [-35.03, -7.591, 21.359], [-32.685, -6.719, 21.359], [-30.339, -5.847, 21.359], [-27.994, -4.975, 21.359], [-25.648, -4.103, 21.359]]}, "structure_relaxed_by_DFT": {"cell_angstrom": [[-1.782, 4.795, 0.0], [-25.801, -9.59, 0.0], [0.0, 0.0, 26.859]], "elements": ["O", "O", "O", "O", "O", "O", "O", "O", "Li", "Li", "Li", "Li", "Ta", "Ta", "Ta", "Ta", "O", "O", "O", "O", "O", "O", "O", "O", "O", "O", "O", "O", "Li", "Li", "Li", "Li", "Ta", "Ta", "Ta", "Ta", "O", "O", "O", "O", "O", "O", "O", "O", "O", "O", "O", "O", "Li", "Li", "Li", "Li", "Ta", "Ta", "Ta", "Ta", "O", "O", "O", "O", "O", "O", "O", "O", "O", "O", "O", "O", "Li", "Li", "Li", "Li", "Ta", "Ta", "Ta", "Ta", "O", "O", "O", "O", "O", "O", "O", "O", "O", "O", "O", "O", "Li", "Li", "Li", "Li", "Ta", "Ta", "Ta", "Ta", "O", "O", "O", "O", "O", "O", "O", "O", "O", "O", "O", "O", "Li", "Li", "Li", "Li", "Ta", "Ta", "Ta", "Ta", "O", "O", "O", "O", "Cu", "Cu", "Cu", "Cu", "Cu", "Cu", "Cu", "Cu", "Cu", "Cu", "Cu", "Cu", "Cu", "Cu", "Cu", "Cu", "Cu", "Cu", "Cu", "Cu", "Cu", "Cu", "Cu", "Cu", "Cu", "Cu", "Cu", "Cu", "Cu", "Cu", "Cu", "Cu", "Cu", "Cu", "Cu", "Cu", "Cu", "Cu", "Cu", "Cu", "Cu", "Cu", "Cu", "Cu", "Cu", "Cu", "Cu", "Cu", "Cu", "Cu", "Cu", "Cu", "Cu", "Cu", "Cu", "Cu", "Cu", "Cu", "Cu", "Cu", "Cu", "Cu", "Cu", "Cu", "Cu", "Cu", "Cu", "Cu", "Cu", "Cu", "Cu", "Cu", "Cu", "Cu", "Cu", "Cu", "Cu", "Cu", "Cu", "Cu", "Cu", "Cu", "Cu", "Cu", "Cu", "Cu", "Cu", "Cu"], "positions_angstrom": [[-14.288, -0.324, 5.5], [-27.188, -5.12, 5.5], [-6.363, -1.895, 5.5], [-19.264, -6.69, 5.5], [-5.072, 1.772, 6.428], [-17.973, -3.023, 6.428], [-10.917, -2.257, 6.429], [-23.818, -7.052, 6.429], [-4.537, -1.643, 6.149], [-17.438, -6.438, 6.149], [-12.741, 0.679, 6.149], [-25.642, -4.116, 6.149], [-8.908, 1.935, 6.781], [-21.809, -2.86, 6.781], [-0.813, -0.092, 6.781], [-13.714, -4.887, 6.781], [-9.426, 0.166, 6.499], [-22.327, -4.629, 6.499], [-2.361, 0.91, 6.499], [-15.262, -3.885, 6.499], [-8.408, -1.944, 7.792], [-21.309, -6.739, 7.792], [-2.968, 3.173, 7.793], [-15.869, -1.622, 7.793], [-12.737, -3.861, 8.012], [-25.638, -8.656, 8.012], [-7.499, 1.798, 8.012], [-20.4, -2.998, 8.012], [-1.18, 2.362, 8.211], [-14.081, -2.434, 8.211], [-7.583, -0.162, 8.21], [-20.484, -4.957, 8.21], [-3.961, 1.321, 7.727], [-16.862, -3.474, 7.727], [-10.369, -1.19, 7.727], [-23.27, -5.986, 7.727], [-4.291, -0.567, 7.999], [-17.191, -5.362, 7.999], [-11.852, 0.025, 8.0], [-24.752, -4.77, 8.0], [-5.011, 1.967, 9.244], [-17.911, -2.828, 9.244], [-10.742, -2.364, 9.244], [-23.642, -7.16, 9.244], [-9.138, 0.026, 9.415], [-22.039, -4.769, 9.415], [-2.234, 1.204, 9.415], [-15.135, -3.591, 9.415], [-8.635, -3.21, 9.463], [-21.536, -8.005, 9.463], [-2.185, -0.812, 9.463], [-15.085, -5.607, 9.463], [-13.212, 0.546, 9.463], [-26.113, -4.249, 9.463], [-4.98, -1.851, 9.463], [-17.88, -6.646, 9.463], [-13.529, -1.327, 9.662], [-26.43, -6.122, 9.662], [-6.443, -0.639, 9.662], [-19.344, -5.434, 9.662], [-12.707, -3.638, 10.786], [-25.598, -8.42, 10.782], [-7.332, 1.645, 10.782], [-20.216, -3.158, 10.76], [-3.973, -0.831, 10.814], [-16.884, -5.61, 10.816], [-11.785, 0.425, 10.799], [-24.681, -4.364, 10.825], [-5.036, 0.805, 10.738], [-18.026, -4.002, 10.732], [-11.516, -1.499, 10.723], [-24.434, -6.313, 10.75], [-8.057, -0.256, 10.883], [-20.95, -5.051, 10.867], [-1.599, 2.132, 10.876], [-14.497, -2.677, 10.878], [-8.407, -2.134, 11.095], [-21.308, -6.926, 11.066], [-3.078, 3.33, 11.091], [-16.009, -1.503, 11.096], [-9.304, 0.368, 12.244], [-22.174, -4.423, 12.232], [-2.125, 0.856, 12.243], [-14.984, -3.978, 12.244], [-13.737, -1.537, 12.518], [-26.54, -6.292, 12.481], [-6.687, -0.593, 12.5], [-19.56, -5.399, 12.481], [-1.859, 4.858, 12.576], [-14.726, 0.114, 12.59], [-6.458, -2.49, 12.529], [-19.445, -7.317, 12.844], [-4.501, 3.757, 12.512], [-17.417, -1.061, 12.481], [-9.214, -3.388, 12.495], [-22.073, -8.162, 12.49], [-5.002, 1.808, 12.451], [-18.069, -2.956, 12.452], [-10.892, -2.265, 12.426], [-23.703, -7.009, 12.491], [-4.144, -0.565, 13.721], [-16.993, -5.224, 13.723], [-11.792, 0.106, 13.67], [-24.559, -4.653, 13.75], [-8.571, -2.324, 13.868], [-21.249, -7.134, 13.822], [-3.254, 3.429, 13.846], [-16.284, -1.52, 13.889], [-8.456, -0.405, 13.779], [-21.422, -5.265, 13.719], [-1.957, 2.001, 13.747], [-14.967, -2.852, 13.767], [-12.248, -1.813, 13.618], [-25.112, -6.59, 13.65], [-5.789, 0.604, 13.634], [-18.688, -4.248, 13.645], [-12.898, -3.504, 14.16], [-25.761, -8.302, 14.029], [-7.401, 1.468, 14.017], [-20.352, -3.528, 14.265], [-48.386, -11.297, 15.862], [-46.077, -10.306, 16.076], [-43.788, -9.406, 15.903], [-41.369, -8.58, 15.932], [-38.99, -7.678, 16.012], [-36.63, -6.851, 15.829], [-34.272, -5.938, 16.009], [-31.97, -5.06, 15.878], [-29.654, -4.161, 16.065], [-27.274, -3.346, 15.969], [-50.754, -12.043, 15.975], [-49.217, -8.837, 15.95], [-46.864, -7.876, 16.003], [-44.512, -6.981, 15.795], [-42.158, -6.142, 16.014], [-39.844, -5.317, 15.991], [-37.532, -4.47, 16.042], [-35.189, -3.578, 15.946], [-32.832, -2.721, 16.026], [-30.558, -1.743, 15.849], [-28.162, -0.966, 16.04], [-51.636, -9.712, 15.844], [-49.986, -10.425, 17.656], [-47.672, -9.58, 17.727], [-45.29, -8.625, 17.696], [-42.965, -7.812, 17.659], [-40.618, -6.937, 17.735], [-38.232, -6.091, 17.712], [-35.914, -5.211, 17.698], [-33.569, -4.333, 17.724], [-31.233, -3.428, 17.713], [-28.911, -2.558, 17.719], [-26.53, -1.708, 17.716], [-49.105, -12.866, 17.66], [-46.774, -11.964, 17.714], [-44.383, -11.071, 17.699], [-42.085, -10.183, 17.663], [-39.715, -9.325, 17.723], [-37.369, -8.448, 17.703], [-35.021, -7.595, 17.692], [-32.677, -6.72, 17.712], [-30.359, -5.841, 17.696], [-28.001, -4.972, 17.712], [-25.641, -4.099, 17.707], [-48.376, -11.187, 19.478], [-46.03, -10.315, 19.478], [-43.684, -9.443, 19.478], [-41.339, -8.571, 19.478], [-38.993, -7.7, 19.478], [-36.648, -6.828, 19.478], [-34.302, -5.956, 19.478], [-31.957, -5.084, 19.478], [-29.611, -4.212, 19.478], [-27.265, -3.34, 19.478], [-50.721, -12.059, 19.478], [-49.267, -8.789, 19.478], [-46.921, -7.918, 19.478], [-44.576, -7.046, 19.478], [-42.23, -6.174, 19.478], [-39.884, -5.302, 19.478], [-37.539, -4.43, 19.478], [-35.193, -3.558, 19.478], [-32.848, -2.686, 19.478], [-30.502, -1.815, 19.478], [-28.157, -0.943, 19.478], [-51.612, -9.661, 19.478], [-49.994, -10.424, 21.258], [-47.648, -9.552, 21.258], [-45.303, -8.68, 21.258], [-42.957, -7.808, 21.258], [-40.612, -6.937, 21.258], [-38.266, -6.065, 21.258], [-35.921, -5.193, 21.258], [-33.575, -4.321, 21.258], [-31.229, -3.449, 21.258], [-28.884, -2.577, 21.258], [-26.538, -1.706, 21.258], [-49.103, -12.822, 21.258], [-46.757, -11.95, 21.258], [-44.412, -11.078, 21.258], [-42.066, -10.206, 21.258], [-39.721, -9.334, 21.258], [-37.375, -8.462, 21.258], [-35.029, -7.59, 21.258], [-32.684, -6.719, 21.258], [-30.338, -5.847, 21.258], [-27.993, -4.975, 21.258], [-25.647, -4.103, 21.258]]}, "run_times": ["search of a film's placings with PET-MAD (208 atoms): 255 s on 16 vCPUs (Intel Xeon).", "r²SCAN+rVV10 relaxation of a slab, 5 runs (88 to 208 atoms): 140 to 837 s each on 16 vCPUs (AMD EPYC).", "r²SCAN+rVV10 levels of a slab (208 atoms): 200 s on 16 vCPUs (AMD EPYC)."]}